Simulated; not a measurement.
{"formula": "KCeCu2Cl8", "space_group": "P-1", "property": "a calculation that gave no result", "of": {"calculation": "an absorption spectrum", "settings": {"gap": "HSE06", "wavelength": 589, "thickness": 500}}, "method": {"name": "an absorption spectrum, for the crystal as relaxed in r²SCAN+U (U = 1 eV on Ce)", "program": "dft"}, "notes": ["The remaining notes are on the crystal's structure and ground state.", "r²SCAN binds monovalent Cu in halides too weakly against divalent Cu and the metal, by 0.3 to 0.5 eV for each Cu atom in our tests against measurement. So it makes the real CuCl, CuBr and CuI unstable, and halides with less Cu too stable.", "r²SCAN+U can choose the wrong magnetic order, or give one to a crystal that really has none."], "caution": "The crystal's structure or ground state is in some doubt; see the notes after the results.", "structure": {"cell": {"a": 6.251, "b": 6.757, "c": 8.854, "alpha": 70.37, "beta": 80.41, "gamma": 81.95}, "sites": [["K", "1a", 0, 0, 0], ["Ce", "1g", 0, 0.5, 0.5], ["Cu", "2i", 0.4673, 0.5282, 0.8289], ["Cl", "2i", 0.1102, 0.488, 0.7859], ["Cl", "2i", 0.1378, 0.8647, 0.3466], ["Cl", "2i", 0.387, 0.3064, 0.4255], ["Cl", "2i", 0.4809, 0.7631, 0.9617]], "relaxed_in": "r²SCAN+U (U = 1 eV on Ce)", "starting_structure": "a calculated one from the Alexandria database"}, "ground_state": {"method": "r²SCAN+U", "program": "dft", "energy_above_hull_meV_per_atom": 94, "magnetic_order": "antiferromagnetic"}, "notes_on_the_results": {"notes": ["The electrons settled in another state when the spectrum was calculated.", "The remaining notes are on the crystal's structure and ground state.", "The crystal has moments on Cu, which has no U, and in our tests on such compounds the gap in r²SCAN+U was typically a third of HSE06's."]}, "run_times": {"this_calculation": ["HSE06 single point with band energies, 2 runs (24 atoms, 18 k-points, bands at 6 k-points, spin-polarised): 16 to 17 min each on 32 vCPUs (Intel Xeon).", "PBEsol+U single point, 2 runs (24 atoms, 4 k-points, spin-polarised): 16 to 32 s each on 4 vCPUs (Intel Xeon).", "PBEsol+U search for the lowest filling of the orbitals (24 atoms, 4 k-points, spin-polarised, light settings): 21 s on 4 vCPUs (Intel Xeon).", "r²SCAN+U single point with independent-particle optics (24 atoms, 72 k-points, 1 k-point for the optics, 55 empty bands, spin-polarised): 2.3 min on 16 vCPUs (AMD EPYC).", "Together these used 18 vCPU-hours."]}}